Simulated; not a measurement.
{"formula": "La4CuO7", "space_group": "C2/m", "property": "electric field gradients and quadrupole couplings", "method": {"name": "r²SCAN", "program": "dft", "known_error": "In our tests on 74 crystals, none a known magnet or with a U, 83 quadrupole couplings lay typically 10% from the measured ones, but small ones can be far off, and in four salts with nearly degenerate d orbitals Fe's Mössbauer splittings were mostly 1.6 to 3 times too large."}, "notes": ["The gradients are for atoms at rest. Vzz is the tensor's principal value of largest size. A coupling is the size of eQVzz/h, for the isotope's tabulated quadrupole moment Q (Stone, IAEA, INDC(NDS)-0833, 2021). A site's number counts its element's sites in the structure's order.", "The gradients are those of the magnetic state, whose order, uneven filling of the orbitals or slight distortion can give a site a gradient or an asymmetry that the structure's symmetry forbids. Where it makes a site's atoms differ, the largest is given. An NQR line leaves out the hyperfine field of that order, which would split it.", "The remaining notes are on the crystal's structure and ground state.", "r²SCAN can choose the wrong magnetic order, or give one to a crystal that really has none."], "caution": "Some of these results are doubtful; see the notes after them.", "structure": {"cell": {"a": 13.371, "b": 4.047, "c": 9.22, "beta": 133.11}, "sites": [["La", "4i", 0.2551, 0, 0.8481], ["La", "4i", 0.4176, 0, 0.6185], ["Cu", "2a", 0, 0, 0], ["O", "2b", 0, 0.5, 0], ["O", "4i", 0.0823, 0, 0.8941], ["O", "4i", 0.2046, 0, 0.5559], ["O", "4i", 0.3669, 0, 0.2988]], "relaxed_in": "r²SCAN", "starting_structure": "a calculated one, made by putting other elements into a structure from the Materials Project or the Crystallography Open Database and relaxing it with the learned potential PET-OMat"}, "values": {"sites": {"La1": {"Vzz_1e21_V_per_m2": 10.2, "asymmetry": 0.71, "isotope": "139La", "quadrupole_coupling_size_MHz": 50.6, "highest_NQR_line_MHz": 10.3}, "La2": {"Vzz_1e21_V_per_m2": -10.4, "asymmetry": 0.91, "isotope": "139La", "quadrupole_coupling_size_MHz": 51.9, "highest_NQR_line_MHz": 10.1}, "Cu": {"Vzz_1e21_V_per_m2": -3.27, "asymmetry": 0.89, "Vzz_axis": "towards a neighbouring O", "isotope": "63Cu", "quadrupole_coupling_size_MHz": 17.4, "highest_NQR_line_MHz": 9.77}, "O1": {"Vzz_1e21_V_per_m2": 11.0, "asymmetry": 0.37, "isotope": "17O", "quadrupole_coupling_size_MHz": 6.83, "highest_NQR_line_MHz": 2.0}, "O2": {"Vzz_1e21_V_per_m2": 6.54, "asymmetry": 0.25, "isotope": "17O", "quadrupole_coupling_size_MHz": 4.05, "highest_NQR_line_MHz": 1.2}, "O3": {"Vzz_1e21_V_per_m2": 0.86, "asymmetry": 0.26, "isotope": "17O", "quadrupole_coupling_size_MHz": 0.531, "highest_NQR_line_MHz": 0.157}, "O4": {"Vzz_1e21_V_per_m2": 1.45, "asymmetry": 0.15, "isotope": "17O", "quadrupole_coupling_size_MHz": 0.899, "highest_NQR_line_MHz": 0.269}}}, "ground_state": {"method": "r²SCAN", "program": "dft", "energy_above_hull_meV_per_atom": 0, "magnetic_order": "antiferromagnetic"}, "notes_on_the_results": {"notes": ["By Löwdin's projections, Cu's d orbitals hold 9.36 electrons, and dxy + dx²−y² − (dxz + dyz)/2 − dz² is +0.26, with z along the axis of Vzz. These counts move charge from anions to cations, so they compare only between sites with like neighbours, and to about 0.03 electron. A positive imbalance makes Vzz more positive, but uneven p orbitals, which aren't counted, often outweigh it.", "Where the asymmetry is near 1, Vzz's sign and axis say little.", "The remaining notes are on the crystal's structure and ground state.", "Without a U, the gap in r²SCAN of a compound with moments on an open d shell can be several times too narrow."]}, "run_times": {"this_property": ["r²SCAN single point with electric field gradients (24 atoms, 112 k-points, spin-polarised): 32 s on 16 vCPUs (AMD EPYC).", "r²SCAN single point (24 atoms, 112 k-points, spin-polarised): 96 s on 16 vCPUs (Intel Xeon).", "Together these used 34 vCPU-minutes."]}}